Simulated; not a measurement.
{"formula": "SrSb2F12", "space_group": "P-1", "property": "Seebeck coefficient against doping and temperature", "of": {"carriers": "holes"}, "method": {"name": "Boltzmann equation at a constant relaxation time, on HSE06's bands with spin–orbit coupling, as our own script fitted them to its levels and r²SCAN's", "program": "The DFT code and BoltzTraP2 26.3.1", "known_error": "In our only tests with gaps over 1 eV in r²SCAN, on three oxides and TiCoSb, whose gaps reach 2.2 eV, it fell short of all 14 measured coefficients, typically by a third. Our checks add no k-points between the lines that a note describes, so a value can occasionally be off by several times what they show, above all where many bands cross near an edge, as in a supercell."}, "notes": ["Each mass is that of one parabolic band with as many holes and the same conductivity or Seebeck coefficient.", "The values without an axis are for grains of all orientations side by side. In so low a symmetry the axes are the conductivity's principal ones, which are found anew at each doping and temperature.", "While one sign of carrier conducts, the coefficient depends on how the relaxation time changes with energy, and not on its length. The second set of values has scattering in proportion to the density of states, which in doped crystals missed measurements by more, nearly always falling short, and sometimes had the wrong sign.", "Doping only moves the Fermi level in the static crystal's bands, which is crude at 10²¹ per cm³. Phonon drag and polarons are left out, and whether the crystal can be so doped or so heated isn't calculated.", "The remaining notes are on the crystal's structure and ground state.", "The gap of a halide in r²SCAN+rVV10 is typically 25 to 35% too narrow, by our tests."], "caution": "Some of these results are doubtful; see the notes after them.", "values": {"net_doping_per_cm3": [1e+18, 1e+19, 1e+20, 1e+21], "seebeck_coefficient_microvolt_per_K": {"300 K": [785, 587, 389, 196], "600 K": [871, 672, 474, 278], "900 K": [916, 717, 519, 321]}, "seebeck_coefficient_with_scattering_by_density_of_states_microvolt_per_K": {"300 K": [739, 541, 342, 144], "600 K": [826, 627, 429, 233], "900 K": [884, 685, 487, 291]}, "seebeck_coefficient_by_axis_microvolt_per_K": {"best conducting": {"300 K": [774, 576, 378, 182], "600 K": [846, 647, 449, 252], "900 K": [888, 690, 491, 294]}, "second": {"300 K": [814, 616, 419, 234], "600 K": [906, 708, 509, 313], "900 K": [939, 741, 542, 344]}, "third": {"300 K": [882, 684, 486, 289], "600 K": [966, 768, 569, 371], "900 K": [989, 791, 592, 393]}}, "conductivity_over_relaxation_time_1e18_per_ohm_m_s": {"300 K": [0.0019, 0.019, 0.19, 1.7], "600 K": [0.0011, 0.011, 0.11, 1.0], "900 K": [0.00078, 0.0078, 0.077, 0.75]}, "conductivity_over_relaxation_time_by_axis_1e18_per_ohm_m_s": {"best conducting": {"300 K": [0.0045, 0.045, 0.44, 3.9], "600 K": [0.0022, 0.022, 0.22, 2.0], "900 K": [0.0014, 0.014, 0.14, 1.3]}, "second": {"300 K": [0.001, 0.01, 0.099, 0.91], "600 K": [0.00075, 0.0075, 0.075, 0.73], "900 K": [0.00063, 0.0063, 0.063, 0.62]}, "third": {"300 K": [0.00023, 0.0023, 0.023, 0.24], "600 K": [0.00029, 0.0029, 0.029, 0.29], "900 K": [0.00031, 0.0031, 0.031, 0.32]}}, "fermi_level_below_the_valence_band_top_eV": {"300 K": [-0.19, -0.13, -0.07, 0.0], "600 K": [-0.43, -0.31, -0.19, -0.07], "900 K": [-0.7, -0.52, -0.34, -0.16]}, "conductivity_mass_in_electron_masses": {"300 K": [15, 15, 15, 17], "600 K": [26, 26, 26, 28], "900 K": [36, 36, 36, 37]}, "seebeck_mass_in_electron_masses": {"300 K": [9.6, 9.6, 9.6, 9.3], "600 K": [9.3, 9.3, 9.3, 9.2], "900 K": [8.7, 8.7, 8.7, 8.7]}, "highest_power_factor_over_relaxation_time_1e10_W_per_m_K2_s": {"300 K": 6.5, "600 K": 7.8, "900 K": 7.8}, "doping_at_that_power_factor_per_cm3": {"300 K": 1e+21, "600 K": 1e+21, "900 K": 1e+21}, "seebeck_coefficient_at_that_power_factor_microvolt_per_K": {"300 K": 196, "600 K": 278, "900 K": 321}, "gap_of_these_bands_eV": 7.24}, "structure": {"cell": {"a": 4.785, "b": 4.815, "c": 8.762, "alpha": 100.92, "beta": 91.37, "gamma": 97.77}, "sites": [["Sr", "1a", 0, 0, 0], ["Sb", "2i", 0.4113, 0.3062, 0.7246], ["F", "2i", 0.1704, 0.9541, 0.717], ["F", "2i", 0.1295, 0.4531, 0.8615], ["F", "2i", 0.2404, 0.4049, 0.555], ["F", "2i", 0.3559, 0.3358, 0.2115], ["F", "2i", 0.3041, 0.8594, 0.3832], ["F", "2i", 0.4425, 0.7946, 0.0872]], "relaxed_in": "r²SCAN+rVV10", "starting_structure": "a guess, made by putting other elements into another crystal's structure, and relaxing or resizing it with learned potentials"}, "ground_state": {"method": "r²SCAN+rVV10", "program": "dft", "energy_above_hull_meV_per_atom": 0, "magnetic_order": "none"}, "notes_on_the_results": {"notes": ["The holes are so heavy that they may hop rather than move in bands, which the calculation assumes.", "The bands are r²SCAN's, corrected by a fit to HSE06's own levels at 44 k-points. Near the edges the fit misses a point that is left out of it by about 4 meV, on average.", "The bands have a gap of 7.24 eV, against a gap of 5.77 eV in r²SCAN with spin–orbit coupling.", "Within 0.3 eV of their top, the valence bands have maxima at the zone-boundary point k = (0, 0, 0.5) (one valley), at a point near k = (0.4, 0.11, −0.19) (2 valleys, 0.09 eV lower), at the zone-boundary point k = (0, 0.5, −0.5) (one valley, 0.12 eV lower), at a point near k = (0.21, 0.05, −0.27) (2 valleys, 0.14 eV lower) and further off at other points. Here k is in the reciprocal axes of the conventional cell. Valleys with a barrier of under 15 meV between them count as one. Where two bands cross, the interpolation can make the crossing look like a valley.", "The sums count the calculated bands' states within 1.2 eV of the band edges, with BoltzTraP2's limit on the Fermi function's argument (fd._FD_XMAX) set to 60. For the second set, our script finds the mean squared velocity at each energy in bins of 0.005 meV, on up to eight randomly shifted k-meshes.", "BoltzTraP2 interpolated the bands from 638 k-points that symmetry leaves distinct, and misses further points near the edges by about 1 meV. The crystal's lattice planes lie up to 8.6 Å apart, so each k-point near a band edge was put on a line of 12 across the zone, at right angles to those planes. As a check, the sums were repeated with lines of half as many, and with a Fourier series that is smoother from one line to the next, each time with other random shifts. That changes the given tables of Seebeck coefficients and conductivities by 3% or less, with a coefficient's size taken as at least 86 μV/K and at most 500.", "The highest power factor is sought among the dopings of 10¹⁷ to 10²¹ per cm³ that give the coefficient the carriers' own sign, and leave the Fermi level within 0.5 eV of the gap. At 300, 600 and 900 K it is still rising at one of those limits.", "The remaining notes are on the crystal's structure and ground state.", "The crystal's relaxation moved far from the starting structure."]}, "run_times": {"this_property": ["r²SCAN single point (15 atoms, 48 k-points): 12 s on 4 vCPUs (AMD EPYC).", "r²SCAN single point (15 atoms, 216 k-points): 10 s on 16 vCPUs (AMD EPYC).", "r²SCAN single point with band energies (15 atoms, 48 k-points, bands at 175 k-points): 14 s on 16 vCPUs (AMD EPYC).", "r²SCAN single point with band energies (15 atoms, 48 k-points, bands at 15 k-points): 13 s on 4 vCPUs (AMD EPYC).", "r²SCAN+SOC single point with band energies, 3 runs (15 atoms, 48 k-points): from 16 s (bands at 14 k-points) to 41 s (bands at 90 k-points) on 16 vCPUs (AMD EPYC), summing to 92 s.", "Gaussian-process model of a hybrid's correction to the bands, 3 runs: 2 to 3 s each on 4 vCPUs, summing to 7 s.", "HSE06+SOC single point with band energies, 2 runs (15 atoms, 24 k-points, light settings): 77 s (bands at 12 k-points) and 93 s (bands at 18 k-points) on 16 vCPUs (AMD EPYC).", "r²SCAN+SOC single point with band energies, 4 runs (15 atoms, 48 k-points): from 51 s (bands at 119 k-points) to 1.7 min (bands at 118 k-points) on 16 vCPUs (Intel Xeon), summing to 4.3 min.", "BoltzTraP2, band interpolation and Boltzmann transport, 3 runs (15 atoms, 19 bands): from 47 s (320 irreducible k-points) to 55 s (638 irreducible k-points) on 4 vCPUs (AMD EPYC), summing to 2.6 min.", "BoltzTraP2, band interpolation and search for valleys (15 atoms, 19 bands, 171 irreducible k-points): 4 s on 4 vCPUs (AMD EPYC).", "Together these used 2.6 vCPU-hours."]}}